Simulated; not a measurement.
{"formula": "In4Se3S2", "space_group": "C2/m", "property": "band gap", "method": {"name": "HSE06, without phonons or spin–orbit coupling, but for the values that name the coupling", "program": "dft", "known_error": "In our tests HSE06 closed several narrow gaps, of up to 0.3 eV, and an optical one of 0.75 eV. A zero can also be false where the real crystal has a lower symmetry."}, "notes": ["The calculation keeps the crystal's symmetry, so it could miss a gap that needs orbitals or charges to order, or atoms to pair."], "values": {"band_gap_eV": 0.0, "band_gap_with_spin_orbit_eV": 0.0}, "structure": {"cell": {"a": 13.276, "b": 3.928, "c": 9.777, "beta": 120.74}, "sites": [["In", "4i", 0.2048, 0, 0.3176], ["In", "4i", 0.3993, 0, 0.1067], ["Se", "2a", 0, 0, 0], ["Se", "4i", 0.1943, 0, 0.7908], ["S", "4i", 0.3886, 0, 0.6094]], "relaxed_in": "r²SCAN+rVV10", "starting_structure": "a calculated one from the Alexandria database"}, "ground_state": {"method": "r²SCAN+rVV10", "program": "dft", "energy_above_hull_meV_per_atom": 57, "band_gap_eV": 0.0, "magnetic_order": "none"}, "notes_on_the_results": {"notes": ["When HSE06 is made self-consistent with spin–orbit coupling, there is still no gap."]}, "run_times": {"this_property": ["HSE06 single point with band energies (9 atoms, 81 k-points, bands at 9 k-points): 3.0 min on 16 vCPUs (AMD EPYC).", "r²SCAN+SOC single point with band energies (9 atoms, 120 k-points, with a search for the band edges over many further k-points): 19 s on 16 vCPUs (AMD EPYC).", "HSE06+SOC single point with band energies (9 atoms, 81 k-points, bands at 5 k-points): 11 min on 32 vCPUs (AMD EPYC).", "r²SCAN single point (9 atoms, 48 k-points): 9 s on 4 vCPUs (AMD EPYC).", "r²SCAN single point (9 atoms, 432 k-points): 9 s on 16 vCPUs (AMD EPYC).", "r²SCAN single point with band energies (9 atoms, 200 k-points, bands at 283 k-points): 16 s on 16 vCPUs (AMD EPYC).", "Together these used 6.8 vCPU-hours."]}}